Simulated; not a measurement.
{"formula": "Ba2PtZrO6", "space_group": "Fm-3m", "property": "point defect", "of": {"defect": "Ba on Pt's site"}, "method": {"name": "HSE06 supercell at one k-point, with the atoms held where r²SCAN left them after a search in PBEsol, and corrected for its size", "program": "VASP 6.6.1, with our DFT code for the band gap and the permittivities, and pydefect 0.10.1 for the correction", "known_error": "This sort of defect wasn't checked systematically, but donors' levels deeper than 0.1 eV were 0.3 eV from measured ones on average, and anion vacancies' 0.5 eV; it binds localised holes less deeply than our study in r²SCAN, by up to 2 eV in the widest gaps."}, "notes": ["Charges from 0 to −2 were calculated, in a supercell of 60 atoms whose images lie 10.1 Å apart. There, at one mean-value k-point, away from Γ, VASP relaxed ten defect structures with PBEsol, and then, with r²SCAN, the best at each charge that the defect held. A relaxation stops, often at its first step in the second functional, once it is predicted to gain under 4 meV more in the first or 8 meV in the second, and that gain is counted. One that runs out of steps may have up to 50 meV left. The size correction (after Kumagai and Oba) uses a static permittivity of 19.7.", "Only the nearest neighbours are listed, so longer bonds may be left out.", "In such a compound of Pt, HSE06's gap may be too wide as well as too narrow, and the levels' depths err with it.", "The remaining notes are on the crystal's structure and ground state.", "In our tests on compounds of Rh, Ir, Pd, Pt or Au with oxygen or a halogen, the gap in r²SCAN was typically 30 to 50% narrower than HSE06's, which may itself be too wide.", "With spin–orbit coupling a gap in r²SCAN is usually too narrow, so it needn't be nearer the real one than the gap without."], "structure": {"cell": {"a": 8.211}, "sites": [["Ba", "8c", 0.25, 0.25, 0.25], ["Pt", "4a", 0, 0, 0], ["Zr", "4b", 0.5, 0.5, 0.5], ["O", "24e", 0.2464, 0, 0]], "relaxed_in": "r²SCAN", "starting_structure": "a calculated one from the Alexandria database"}, "values": {"host_band_gap_eV": 3.31, "stable_charges": [0, -1, -2], "further_charges_may_be_stable": true, "transition_levels": [{"charges": "0/-1", "above_valence_band_eV": null, "below_conduction_band_eV": null}, {"charges": "-1/-2", "above_valence_band_eV": 0.97, "below_conduction_band_eV": 2.34}]}, "ground_state": {"method": "r²SCAN", "program": "our DFT code", "energy_above_hull_meV_per_atom": 0, "magnetic_order": "none"}, "notes_on_the_results": {"notes": ["VASP then ran HSE06 on two of the defect's structures and on the perfect cell, with the atoms held. Those are the states that were stable in r²SCAN or might become so, and the hybrid hasn't tested any other charge. The valence-band top is the perfect cell's highest level, moved by r²SCAN's step from its k-point to the true top, and the gap of 3.3 eV is HSE06's by our DFT code. These values leave out spin–orbit coupling, which narrows the ground state's gap by 0.12 eV.", "As the Fermi level rises through the gap, the defect's charge goes from 0 to −1, then −2. (0/−1) isn't settled: at a charge of 0, a further hole may well be held like the one before it, but this method can't show by how much. (−1/−2) lies 0.97 eV above the valence-band top and 2.34 eV below the conduction-band bottom. It isn't known whether the defect can turn positive.", "Counting from the valence-band top, the study from r²SCAN's energies, in the same gap, has (0/−1) not settled; (−1/−2) at 0.96 eV. That study's energy at a charge of −1 isn't plain r²SCAN's, whose self-interaction tends to spread a carrier. The trapped hole's energy is taken from its orbital, as calculated in the same structure without that carrier.", "At a charge of −2, it has 6 O at 2.32 to 2.51 Å, where Pt had 6 O at 2.02 Å, and lies 0.3 Å off the site, and one O atom has moved 1.0 Å away from the defect's site. At a charge of −1, with one unpaired electron and 83% of the atoms' spin on two O, it has 6 O at 2.34 to 2.59 Å, where Pt had 6 O at 2.02 Å, and lies 0.5 Å off the site, and one O atom has moved 1.2 Å away from the defect's site.", "With self-interaction taken out, the study in r²SCAN traps a hole 0.96 eV from the valence-band top, at a charge of −1. Methods can differ by half an eV or more on such a carrier, even on one structure."]}, "run_times": {"this_property": ["Our DFT code, HSE06 single point (10 atoms, 4×4×4 k-mesh): 10 s on 16 vCPUs (AMD EPYC).", "Our DFT code, r²SCAN single point with band energies (10 atoms, 5×5×5 k-mesh, bands at 4 k-points): 10 s on 4 vCPUs (Intel Xeon).", "Our DFT code, r²SCAN DFPT Γ-point phonons, permittivity and Born charges with their ground state (10 atoms, 5×5×5 k-mesh, further k-points of its own for the field's response): 25 s on 16 vCPUs (AMD EPYC).", "pydefect, finite-size charge corrections, 24 runs: 1 to 4 s each on 4 vCPUs (AMD EPYC), summing to 65 s.", "Its runs, timed or not, include those on the perfect crystal, and the semilocal search for the defect's structures."]}}